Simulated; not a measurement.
{"series": "Quadrupole couplings: perfect cells of amorphous In–Ga–Zn oxides with In:Ga = 3:1", "what_changes": "Zn's share of the cations, and the rate of cooling where the members' names differ in it", "about": "These values are gathered from the members' own records, and the series may have further members that aren't given here. A pair of members is compared in the methods that have both. The methods disagree on it if two put it in opposite orders, each by more than any stated margin, and it's otherwise too close to tell if one is within that margin. Signs are counted likewise. A percentage is null where the mean size is within the margin. Agreement between methods doesn't show that they're right.", "quantities": [{"quantity": "the mean over a film of the mean size of ¹¹⁵In's C_Q over a cell's atoms, in MHz", "methods_and_checks": ["Plane-wave PAW DFT in VASP 6.6.1, with the potentials In_d, Ga_d_GW, Zn, O and H, at 450 eV, in a periodic amorphous cell of about 72 metal atoms, made self-consistent at the one k-point (¼, ¼, ¼). Each run begins with a rough one in PBEsol, which in a charged cell gives a BRMIX warning, as it starts from neutral atoms. Every run is a single point at a structure that r²SCAN relaxed in our DFT code, in a cell that a learned potential had quenched. r²SCAN and LAK are meta-GGAs, and HSE06 is a screened hybrid. A quadrupole coupling, as NMR sees it, is C_Q = eQV_zz/h, where V_zz is the largest principal value in size of the electric field gradient at the nucleus, with the atoms at rest and no spin. η is that tensor's asymmetry, from 0 to 1, and near 1 the sign of C_Q means little. Q is 2.85783 for ²H, −25.58 for ¹⁷O, 772 for ¹¹⁵In, 107 for ⁷¹Ga and 122 for ⁶⁷Zn, in mb (Pyykkö, Mol. Phys. 116, 1328, 2018), the last good to 8%. The cores are frozen, so their polarisation is left out. Semicore r²SCAN frees the s and p shells under the metals' d shells, with their _sv_GW potentials at 520 eV. In, Ga and Zn count as bonded to O within 2.65, 2.35 and 2.5 Å, and to H within 2.45, 2.2 and 2.25, and H to O within 1.3. Against PySCF's r²SCAN with all electrons in 11 small molecules, the gradients at In, Ga and Zn were on average 10 to 12% too small with the usual potentials, and 2 to 4% with semicore ones, which free the next s and p shells. With either they were about 4% too small at O, and 3% too large at H. In four cells of amorphous InGaZnO₄, semicore potentials raised In's by 10%, Ga's by 9% and Zn's by 4%. No value here is corrected for that. In five defects' cells with the usual potentials, a cutoff of 600 eV or four k-points moved an element's in r²SCAN by under 1% on average. No larger cell was tried, and no second code has repeated a film. Against seven measured couplings of Zn, Ga and O in crystalline oxides and hydroxides, r²SCAN's median miss was 20%, which misses our bar of 15%, LAK's 20% and HSE06's 18%. r²SCAN's were 20 to 26% too small at three Ga, 43% at the one Zn, and up to 17% too large at three O. With semicore potentials, which we tried afterwards, its median miss was 18%. We found none at In or H, or in a film. The methods share their atoms, so they can agree on a difference that is only the sample's scatter."], "members": [{"member": "In:Ga:Zn = 3:1:0, cooled at 10 K/ps", "note": "Over 8 values, with a standard error of about 4.", "r²SCAN": 204.0, "LAK": 202.0, "HSE06": 214.0, "semicore r²SCAN": 221.0}, {"member": "In:Ga:Zn = 3:1:1, cooled at 10 K/ps", "note": "Over 8 values, with a standard error of about 3.", "r²SCAN": 201.0, "LAK": 199.0, "HSE06": 212.0, "semicore r²SCAN": 219.0}, {"member": "In:Ga:Zn = 3:1:2, cooled at 10 K/ps", "note": "Over 7 values, with a standard error of about 4.", "r²SCAN": 207.0, "LAK": 205.0, "HSE06": 218.0, "semicore r²SCAN": 224.0}], "agreement": {"margin": 6.0, "all methods": {"on_each_member's_sign": {"agree": 3, "disagree": 0}, "on_each_pair's_order": {"agree": 0, "disagree": 0, "too_close_to_tell": 3}}, "LAK against r²SCAN": {"on_each_member's_sign": {"agree": 3, "disagree": 0}, "on_each_pair's_order": {"agree": 0, "disagree": 0, "too_close_to_tell": 3}, "mean_difference": -2.0, "mean_absolute_difference_as_percent_of_the_mean_size": 1.0, "mean_absolute_difference_in_changes_between_members_as_percent_of_their_mean_size": null}, "HSE06 against r²SCAN": {"on_each_member's_sign": {"agree": 3, "disagree": 0}, "on_each_pair's_order": {"agree": 0, "disagree": 0, "too_close_to_tell": 3}, "mean_difference": 10.7, "mean_absolute_difference_as_percent_of_the_mean_size": 5.2, "mean_absolute_difference_in_changes_between_members_as_percent_of_their_mean_size": null}, "semicore r²SCAN against r²SCAN": {"on_each_member's_sign": {"agree": 3, "disagree": 0}, "on_each_pair's_order": {"agree": 0, "disagree": 0, "too_close_to_tell": 3}, "mean_difference": 17.3, "mean_absolute_difference_as_percent_of_the_mean_size": 8.5, "mean_absolute_difference_in_changes_between_members_as_percent_of_their_mean_size": null}}}, {"quantity": "the mean over a film of the mean size of ¹⁷O's C_Q over a cell's atoms, in MHz", "methods_and_checks": ["Plane-wave PAW DFT in VASP 6.6.1, with the potentials In_d, Ga_d_GW, Zn, O and H, at 450 eV, in a periodic amorphous cell of about 72 metal atoms, made self-consistent at the one k-point (¼, ¼, ¼). Each run begins with a rough one in PBEsol, which in a charged cell gives a BRMIX warning, as it starts from neutral atoms. Every run is a single point at a structure that r²SCAN relaxed in our DFT code, in a cell that a learned potential had quenched. r²SCAN and LAK are meta-GGAs, and HSE06 is a screened hybrid. A quadrupole coupling, as NMR sees it, is C_Q = eQV_zz/h, where V_zz is the largest principal value in size of the electric field gradient at the nucleus, with the atoms at rest and no spin. η is that tensor's asymmetry, from 0 to 1, and near 1 the sign of C_Q means little. Q is 2.85783 for ²H, −25.58 for ¹⁷O, 772 for ¹¹⁵In, 107 for ⁷¹Ga and 122 for ⁶⁷Zn, in mb (Pyykkö, Mol. Phys. 116, 1328, 2018), the last good to 8%. The cores are frozen, so their polarisation is left out. Semicore r²SCAN frees the s and p shells under the metals' d shells, with their _sv_GW potentials at 520 eV. In, Ga and Zn count as bonded to O within 2.65, 2.35 and 2.5 Å, and to H within 2.45, 2.2 and 2.25, and H to O within 1.3. Against PySCF's r²SCAN with all electrons in 11 small molecules, the gradients at In, Ga and Zn were on average 10 to 12% too small with the usual potentials, and 2 to 4% with semicore ones, which free the next s and p shells. With either they were about 4% too small at O, and 3% too large at H. In four cells of amorphous InGaZnO₄, semicore potentials raised In's by 10%, Ga's by 9% and Zn's by 4%. No value here is corrected for that. In five defects' cells with the usual potentials, a cutoff of 600 eV or four k-points moved an element's in r²SCAN by under 1% on average. No larger cell was tried, and no second code has repeated a film. Against seven measured couplings of Zn, Ga and O in crystalline oxides and hydroxides, r²SCAN's median miss was 20%, which misses our bar of 15%, LAK's 20% and HSE06's 18%. r²SCAN's were 20 to 26% too small at three Ga, 43% at the one Zn, and up to 17% too large at three O. With semicore potentials, which we tried afterwards, its median miss was 18%. We found none at In or H, or in a film. The methods share their atoms, so they can agree on a difference that is only the sample's scatter."], "members": [{"member": "In:Ga:Zn = 3:1:0, cooled at 10 K/ps", "note": "Over 8 values, with a standard error of about 0.06.", "r²SCAN": 3.46, "LAK": 3.23, "HSE06": 3.62, "semicore r²SCAN": 3.46}, {"member": "In:Ga:Zn = 3:1:1, cooled at 10 K/ps", "note": "Over 8 values, with a standard error of about 0.06.", "r²SCAN": 3.35, "LAK": 3.12, "HSE06": 3.51, "semicore r²SCAN": 3.34}, {"member": "In:Ga:Zn = 3:1:2, cooled at 10 K/ps", "note": "Over 7 values, with a standard error of about 0.07.", "r²SCAN": 3.23, "LAK": 3.02, "HSE06": 3.38, "semicore r²SCAN": 3.23}], "agreement": {"margin": 0.09, "all methods": {"on_each_member's_sign": {"agree": 3, "disagree": 0}, "on_each_pair's_order": {"agree": 3, "disagree": 0}}, "LAK against r²SCAN": {"on_each_member's_sign": {"agree": 3, "disagree": 0}, "on_each_pair's_order": {"agree": 3, "disagree": 0}, "mean_difference": -0.223, "mean_absolute_difference_as_percent_of_the_mean_size": 6.7, "mean_absolute_difference_in_changes_between_members_as_percent_of_their_mean_size": 8.7}, "HSE06 against r²SCAN": {"on_each_member's_sign": {"agree": 3, "disagree": 0}, "on_each_pair's_order": {"agree": 3, "disagree": 0}, "mean_difference": 0.157, "mean_absolute_difference_as_percent_of_the_mean_size": 4.7, "mean_absolute_difference_in_changes_between_members_as_percent_of_their_mean_size": 4.3}, "semicore r²SCAN against r²SCAN": {"on_each_member's_sign": {"agree": 3, "disagree": 0}, "on_each_pair's_order": {"agree": 3, "disagree": 0}, "mean_difference": -0.00333, "mean_absolute_difference_as_percent_of_the_mean_size": 0.1, "mean_absolute_difference_in_changes_between_members_as_percent_of_their_mean_size": 4.3}}}, {"quantity": "the mean over a film of the mean size of ⁷¹Ga's C_Q over a cell's atoms, in MHz", "methods_and_checks": ["Plane-wave PAW DFT in VASP 6.6.1, with the potentials In_d, Ga_d_GW, Zn, O and H, at 450 eV, in a periodic amorphous cell of about 72 metal atoms, made self-consistent at the one k-point (¼, ¼, ¼). Each run begins with a rough one in PBEsol, which in a charged cell gives a BRMIX warning, as it starts from neutral atoms. Every run is a single point at a structure that r²SCAN relaxed in our DFT code, in a cell that a learned potential had quenched. r²SCAN and LAK are meta-GGAs, and HSE06 is a screened hybrid. A quadrupole coupling, as NMR sees it, is C_Q = eQV_zz/h, where V_zz is the largest principal value in size of the electric field gradient at the nucleus, with the atoms at rest and no spin. η is that tensor's asymmetry, from 0 to 1, and near 1 the sign of C_Q means little. Q is 2.85783 for ²H, −25.58 for ¹⁷O, 772 for ¹¹⁵In, 107 for ⁷¹Ga and 122 for ⁶⁷Zn, in mb (Pyykkö, Mol. Phys. 116, 1328, 2018), the last good to 8%. The cores are frozen, so their polarisation is left out. Semicore r²SCAN frees the s and p shells under the metals' d shells, with their _sv_GW potentials at 520 eV. In, Ga and Zn count as bonded to O within 2.65, 2.35 and 2.5 Å, and to H within 2.45, 2.2 and 2.25, and H to O within 1.3. Against PySCF's r²SCAN with all electrons in 11 small molecules, the gradients at In, Ga and Zn were on average 10 to 12% too small with the usual potentials, and 2 to 4% with semicore ones, which free the next s and p shells. With either they were about 4% too small at O, and 3% too large at H. In four cells of amorphous InGaZnO₄, semicore potentials raised In's by 10%, Ga's by 9% and Zn's by 4%. No value here is corrected for that. In five defects' cells with the usual potentials, a cutoff of 600 eV or four k-points moved an element's in r²SCAN by under 1% on average. No larger cell was tried, and no second code has repeated a film. Against seven measured couplings of Zn, Ga and O in crystalline oxides and hydroxides, r²SCAN's median miss was 20%, which misses our bar of 15%, LAK's 20% and HSE06's 18%. r²SCAN's were 20 to 26% too small at three Ga, 43% at the one Zn, and up to 17% too large at three O. With semicore potentials, which we tried afterwards, its median miss was 18%. We found none at In or H, or in a film. The methods share their atoms, so they can agree on a difference that is only the sample's scatter."], "members": [{"member": "In:Ga:Zn = 3:1:0, cooled at 10 K/ps", "note": "Over 8 values, with a standard error of about 0.5.", "r²SCAN": 16.2, "LAK": 16.3, "HSE06": 16.8, "semicore r²SCAN": 17.5}, {"member": "In:Ga:Zn = 3:1:1, cooled at 10 K/ps", "note": "Over 8 values, with a standard error of about 0.6.", "r²SCAN": 16.9, "LAK": 17.0, "HSE06": 17.5, "semicore r²SCAN": 18.4}, {"member": "In:Ga:Zn = 3:1:2, cooled at 10 K/ps", "note": "Over 7 values, with a standard error of about 0.7.", "r²SCAN": 15.4, "LAK": 15.5, "HSE06": 16.0, "semicore r²SCAN": 16.8}], "agreement": {"margin": 1.0, "all methods": {"on_each_member's_sign": {"agree": 3, "disagree": 0}, "on_each_pair's_order": {"agree": 1, "disagree": 0, "too_close_to_tell": 2}}, "LAK against r²SCAN": {"on_each_member's_sign": {"agree": 3, "disagree": 0}, "on_each_pair's_order": {"agree": 1, "disagree": 0, "too_close_to_tell": 2}, "mean_difference": 0.1, "mean_absolute_difference_as_percent_of_the_mean_size": 0.6, "mean_absolute_difference_in_changes_between_members_as_percent_of_their_mean_size": null}, "HSE06 against r²SCAN": {"on_each_member's_sign": {"agree": 3, "disagree": 0}, "on_each_pair's_order": {"agree": 1, "disagree": 0, "too_close_to_tell": 2}, "mean_difference": 0.6, "mean_absolute_difference_as_percent_of_the_mean_size": 3.7, "mean_absolute_difference_in_changes_between_members_as_percent_of_their_mean_size": null}, "semicore r²SCAN against r²SCAN": {"on_each_member's_sign": {"agree": 3, "disagree": 0}, "on_each_pair's_order": {"agree": 1, "disagree": 0, "too_close_to_tell": 2}, "mean_difference": 1.4, "mean_absolute_difference_as_percent_of_the_mean_size": 8.7, "mean_absolute_difference_in_changes_between_members_as_percent_of_their_mean_size": null}}}, {"quantity": "the mean over a film of the mean size of ⁶⁷Zn's C_Q over a cell's atoms, in MHz", "methods_and_checks": ["Plane-wave PAW DFT in VASP 6.6.1, with the potentials In_d, Ga_d_GW, Zn, O and H, at 450 eV, in a periodic amorphous cell of about 72 metal atoms, made self-consistent at the one k-point (¼, ¼, ¼). Each run begins with a rough one in PBEsol, which in a charged cell gives a BRMIX warning, as it starts from neutral atoms. Every run is a single point at a structure that r²SCAN relaxed in our DFT code, in a cell that a learned potential had quenched. r²SCAN and LAK are meta-GGAs, and HSE06 is a screened hybrid. A quadrupole coupling, as NMR sees it, is C_Q = eQV_zz/h, where V_zz is the largest principal value in size of the electric field gradient at the nucleus, with the atoms at rest and no spin. η is that tensor's asymmetry, from 0 to 1, and near 1 the sign of C_Q means little. Q is 2.85783 for ²H, −25.58 for ¹⁷O, 772 for ¹¹⁵In, 107 for ⁷¹Ga and 122 for ⁶⁷Zn, in mb (Pyykkö, Mol. Phys. 116, 1328, 2018), the last good to 8%. The cores are frozen, so their polarisation is left out. Semicore r²SCAN frees the s and p shells under the metals' d shells, with their _sv_GW potentials at 520 eV. In, Ga and Zn count as bonded to O within 2.65, 2.35 and 2.5 Å, and to H within 2.45, 2.2 and 2.25, and H to O within 1.3. Against PySCF's r²SCAN with all electrons in 11 small molecules, the gradients at In, Ga and Zn were on average 10 to 12% too small with the usual potentials, and 2 to 4% with semicore ones, which free the next s and p shells. With either they were about 4% too small at O, and 3% too large at H. In four cells of amorphous InGaZnO₄, semicore potentials raised In's by 10%, Ga's by 9% and Zn's by 4%. No value here is corrected for that. In five defects' cells with the usual potentials, a cutoff of 600 eV or four k-points moved an element's in r²SCAN by under 1% on average. No larger cell was tried, and no second code has repeated a film. Against seven measured couplings of Zn, Ga and O in crystalline oxides and hydroxides, r²SCAN's median miss was 20%, which misses our bar of 15%, LAK's 20% and HSE06's 18%. r²SCAN's were 20 to 26% too small at three Ga, 43% at the one Zn, and up to 17% too large at three O. With semicore potentials, which we tried afterwards, its median miss was 18%. We found none at In or H, or in a film. The methods share their atoms, so they can agree on a difference that is only the sample's scatter."], "members": [{"member": "In:Ga:Zn = 3:1:1, cooled at 10 K/ps", "note": "Over 8 values, with a standard error of about 0.8.", "r²SCAN": 22.2, "LAK": 22.6, "HSE06": 22.7, "semicore r²SCAN": 23.0}, {"member": "In:Ga:Zn = 3:1:2, cooled at 10 K/ps", "note": "Over 7 values, with a standard error of about 0.7.", "r²SCAN": 20.2, "LAK": 20.6, "HSE06": 20.8, "semicore r²SCAN": 20.9}], "agreement": {"margin": 1.1, "all methods": {"on_each_member's_sign": {"agree": 2, "disagree": 0}, "on_each_pair's_order": {"agree": 1, "disagree": 0}}, "LAK against r²SCAN": {"on_each_member's_sign": {"agree": 2, "disagree": 0}, "on_each_pair's_order": {"agree": 1, "disagree": 0}, "mean_difference": 0.4, "mean_absolute_difference_as_percent_of_the_mean_size": 1.9, "mean_absolute_difference_in_changes_between_members_as_percent_of_their_mean_size": 0.0}, "HSE06 against r²SCAN": {"on_each_member's_sign": {"agree": 2, "disagree": 0}, "on_each_pair's_order": {"agree": 1, "disagree": 0}, "mean_difference": 0.55, "mean_absolute_difference_as_percent_of_the_mean_size": 2.6, "mean_absolute_difference_in_changes_between_members_as_percent_of_their_mean_size": 5.0}, "semicore r²SCAN against r²SCAN": {"on_each_member's_sign": {"agree": 2, "disagree": 0}, "on_each_pair's_order": {"agree": 1, "disagree": 0}, "mean_difference": 0.75, "mean_absolute_difference_as_percent_of_the_mean_size": 3.5, "mean_absolute_difference_in_changes_between_members_as_percent_of_their_mean_size": 5.0}}}]}